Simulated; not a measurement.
{"formula": "SrMg4In4", "space_group": "P4_2/nmc", "property": "optical response and colour of a metal", "method": {"name": "r²SCAN", "program": "dft", "known_error": "In our tests on 21 metals, its reflectance near 633 nm missed the measured one by 4 percentage points in the median, but by 19 to 28 in copper, TiN and AuAl₂, and in an earlier test by 38 in VN."}, "notes": ["The spectrum is that of independent particles, without local fields or spin–orbit coupling. The free electrons' damping isn't calculated, but taken as 0.1 eV. The transitions between bands are smeared by 0.1 eV, and their lifetimes, which would smooth peaks and dips, are left out.", "A reflectance is a flat surface's at normal incidence, and the colour is that of its mirror reflection in daylight. They and ε are means over polarisations. The film is free-standing and has that mean ε, and the sunlight is AM1.5G. The sphere is far smaller than the wavelength, and a value for a range is a mean over photon energy.", "The lowest plasmon is taken as the first energy at which ε₁ rises through zero with an ε₂ under 2, or under 5 if that zero is sharp. The strongest peak of energy loss can lie far higher. Over 8 eV ε₁ often grazes zero, so the plasmon can be many eV wide, and another zero could have counted. Its energy hasn't been tested against measurement."], "structure": {"origin_choice": 2, "cell": {"a": 6.976, "c": 9.858}, "sites": [["Sr", "2a", 0.75, 0.25, 0.75], ["Mg", "8g", 0.25, 0.0173, 0.6581], ["In", "8g", 0.25, 0.0369, 0.9531]], "relaxed_in": "r²SCAN", "starting_structure": "a calculated one from the Alexandria database"}, "values": {"unscreened_plasma_energy_of_free_electrons_eV": 3.5, "least_unscreened_plasma_energy_over_polarisations_eV": 1.68, "polarisation_of_plasmon_and_onset": "across c", "lowest_plasmon_eV": 10.8, "interband_onset_eV": null, "reflectance_percent": {"450 nm": 72, "550 nm": 72, "633 nm": 71, "650 nm": 72}, "permittivity_at_633_nm": {"ε1": -16, "ε2": 27}, "interband_ε2": {"0.5 eV": 80, "0.75 eV": 62, "1 eV": 50, "1.25 eV": 49, "1.5 eV": 42, "2 eV": 26, "3 eV": 10, "5 eV": 2.4}, "plasmonic_quality_−ε1/ε2_at_633_nm": 0.58, "colour_CIELAB": {"L*": 88, "a*": 0, "b*": 0, "C*": 0}, "sunlight_absorbed_by_an_opaque_piece_percent": 28, "daylight_through_a_10_nm_film_percent": 17, "width_of_hyperbolic_range_eV": 0.0, "absorption_of_a_small_sphere_in_water_um2_per_um3": {"400 to 700 nm": 11, "700 to 1350 nm": 2.8}, "mean_interband_ε2_from_800_to_2500_nm": 54}, "ground_state": {"method": "r²SCAN", "program": "dft", "energy_above_hull_meV_per_atom": 90, "magnetic_order": "none"}, "notes_on_the_results": {"notes": ["The free electrons' plasma energy is 3.50 eV (4.1 across c and 1.7 along c). The plasmon is given for light polarised across c, where the crystal conducts best. With the transitions between bands, the lowest plasmon lies at 10.80 eV, where that polarisation's ε₁ rises through zero and ε₂, with the free electrons' part, is 0.13.", "For light polarised across c, the ε₂ of the transitions between bands is already over 1 at 0.3 eV, the lowest energy that is looked at, so no onset is given. A clear window, in which it stays under 1 just above the plasmon, is looked for only where the plasmon lies under 5 eV.", "At 633 nm, depending on the polarisation, it reflects 72% across c and 70% along c, a contrast of 2 points.", "The absorption of a small sphere of it in water has no strong, clear peak between 0.5 and 5 eV, but rises to 196 μm² per μm³ by 5 eV. The sphere's plasmon needs ε₁ near −3.5 and a small ε₂.", "From 0.3 eV, the lowest energy that is looked at, to 1.59 eV, ε₁ is negative for one polarisation and positive for another. But to count as hyperbolic it has to be larger in size than ε₂ in both, and no such range is 0.05 eV wide. Within that stretch it comes nearest at 0.49 eV, where ε is −68 + 116i across c and 27 + 46i along c."]}, "run_times": {"this_property": ["r²SCAN single point with independent-particle optics (18 atoms, 150 k-points, 75-point k-mesh for the optics, 245 bands, k·p interpolation between the k-points): 93 s on 4 vCPUs (AMD EPYC)."]}}